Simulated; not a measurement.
{"formula": "V4ZnAsN2", "space_group": "P-6m2", "property": "orbital make-up of the electronic states", "method": {"name": "r²SCAN, with Löwdin's projections of the states", "program": "our DFT code", "known_error": "In our tests on 61 crystals, our DFT code and VASP agreed within 0.05 eV on a centre and 1 point on a share nine times in ten, but another choice of orbitals often changes a share by 10 to 60% of itself, and typically moves a centre by 0.1 eV, or by 0.3 for an early metal's d and 0.7 for a metal's p."}, "notes": ["Our DFT code projects the states on free atoms' orbitals, made orthogonal by Löwdin's method, and our own script averages over energy, so counts and shares are approximate.", "A shell's centre is the mean energy of the middle 80% of its filled states, over all its element's atoms, and its marks are the means around their 10% and 90% points. Its count includes its share of the bonds, so a formally empty shell has one too.", "What a shell has below the lowest energy that is counted, as in the 2s bands of N, O and F, is left out, so its count can be short.", "In our tests against measurement (in arXiv:1505.05245 and arXiv:2007.11150), r²SCAN put the d states of Zn and Cd 1.6 to 3.2 eV too high.", "Energies are from the Fermi level, and states are counted down to −12 eV, or −17 for Zn 3d and As 4s. A shell may have gaps between its marks, so its centre is a mean and needn't be a level. Weight in a distant band can pull a mark far out, and the centre too.", "Densities of states are of both spins, and are converged to about 5%, except beside narrow peaks and in dips. Those at the Fermi level are averaged over about 0.1 eV, so beside a steep edge they take in its tail.", "The rest of the states lies in shells that aren't named, such as most elements' outer s, or in no orbital, as between the atoms. Most metals' empty p shells aren't projected on, so their neighbours' counts and shares take in part of that weight.", "The remaining notes are on the crystal's structure and ground state.", "r²SCAN can give a metal moments that are too large, or that the real one lacks, and can choose the wrong order."], "caution": "The crystal's structure or ground state is in some doubt; see the notes after the results.", "values": {"filled_shells": {"V 3d": {"electrons_per_atom": 3.8, "centre_eV": -2.61, "lower_mark_eV": -6.6, "upper_mark_eV": -0.4}, "Zn 3d": {"electrons_per_atom": 10.0, "centre_eV": -7.15, "lower_mark_eV": -7.5, "upper_mark_eV": -6.8}, "As 4s": {"electrons_per_atom": 1.6, "centre_eV": -12.24, "lower_mark_eV": -14.4, "upper_mark_eV": -7.8}, "As 4p": {"electrons_per_atom": 3.5, "centre_eV": -4.51, "lower_mark_eV": -7.1, "upper_mark_eV": -1.3}, "N 2p": {"electrons_per_atom": 4.1, "centre_eV": -6.44, "lower_mark_eV": -7.7, "upper_mark_eV": -5.1}}, "states_at_the_fermi_level_per_eV_per_atom": 0.55, "mean_states_per_eV_per_atom_in_ranges_from_the_fermi_level": {"−1.5 to 0 eV": 0.58, "−0.3 to 0 eV": 0.66, "0 to 0.3 eV": 0.62, "0 to 1.5 eV": 0.95}, "shares_at_the_fermi_level_percent": {"V 3d": 89, "N 2p": 3, "As 4p": 2, "As 4s": 1, "the rest": 5}, "states_at_the_fermi_level_per_eV_per_atom_of_its_element": {"V 3d": 0.98, "Zn 3d": 0.013, "As 4s": 0.024, "As 4p": 0.091, "N 2p": 0.063}}, "structure": {"cell": {"a": 2.973, "c": 12.23}, "sites": [["V", "2g", 0, 0, 0.3471], ["V", "2h", "1/3", "2/3", 0.1737], ["Zn", "1a", 0, 0, 0], ["As", "1d", "1/3", "2/3", 0.5], ["N", "2i", "2/3", "1/3", 0.258]], "relaxed_in": "r²SCAN", "starting_structure": "a calculated one from the Open Quantum Materials Database"}, "ground_state": {"method": "r²SCAN", "program": "our DFT code", "energy_above_hull_meV_per_atom": 141, "magnetic_order": "antiferromagnetic"}, "notes_on_the_results": {"notes": ["Within 1.5 eV of the Fermi level the density of states, per eV and atom and averaged over about 0.1 eV, is highest (1.30) at +1.00 eV. Within 1.5 eV of the Fermi level it is lowest (0.31) at −0.50 eV.", "The remaining notes are on the crystal's structure and ground state.", "In its magnetic order, a distortion strains the crystal by up to 0.4%, which is averaged out in the structure that is given."]}, "run_times": {"this_property": ["Our DFT code, r²SCAN single point with density of states (16 atoms, 12×12×12 k-mesh, 22×22×22 k-mesh for the density of states, spin-polarised): 9.0 min on 16 vCPUs (Intel Xeon)."]}}